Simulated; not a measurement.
{"formula": "Hf2TiS6", "space_group": "C2/m", "property": "infrared spectrum", "method": {"name": "r²SCAN+rVV10, from the harmonic vibrations at Γ and the Born charges, with the response to a field in r²SCAN", "program": "dft", "known_error": "In our tests of r²SCAN on 200 measured infrared and Raman lines of 41 crystals, half of the frequencies were within 1.6% and nine in ten within 7%, soft ones worst, but no intensity was compared with a measurement."}, "notes": ["By symmetry, the optical modes are 8Ag + 4Bg, seen in Raman spectra alone; and 4Au + 8Bu, seen in infrared spectra alone.", "Only a few kinds of bond are examined in naming a mode's motion, so it may also stretch others.", "The lines are at their harmonic, transverse frequencies. Stability away from Γ wasn't calculated. Intensities are areas, averaged over directions and for a mole of the formula as it's written. A relative one has the largest as 100, and is null where symmetry forbids the line. Brackets give the direction of the field that is absorbed. Only the main shares of the kinetic energy are given.", "The values leave out spin–orbit coupling."], "caution": "The crystal's structure or ground state is in some doubt; see the notes after the results.", "values": {"infrared_active_lines": 12, "strongest_line_cm-1": 137, "its_intensity_km_per_mol": 2405, "total_intensity_km_per_mol": 7957, "highest_polar_longitudinal_frequency_cm-1": 363, "lines": [{"frequency_cm-1": 49, "symmetry": "Au (∥ b)", "relative_intensity": 68, "raman_active": false, "kinetic_energy": "Ti 89%", "motion": "stretches Ti–S"}, {"frequency_cm-1": 52, "symmetry": "Ag", "relative_intensity": null, "raman_active": true, "kinetic_energy": "Hf 83%, S 17%"}, {"frequency_cm-1": 76, "symmetry": "Bg", "relative_intensity": null, "raman_active": true, "kinetic_energy": "Hf 94%"}, {"frequency_cm-1": 83, "symmetry": "Bu (⊥ b)", "relative_intensity": 1, "raman_active": false, "kinetic_energy": "Ti 43%, S 38%, Hf 18%"}, {"frequency_cm-1": 123, "symmetry": "Au (∥ b)", "relative_intensity": 71, "raman_active": false, "kinetic_energy": "S 72%, Hf 27%"}, {"frequency_cm-1": 132, "symmetry": "Ag", "relative_intensity": null, "raman_active": true, "kinetic_energy": "Hf 83%, S 17%"}, {"frequency_cm-1": 137, "symmetry": "Bu (⊥ b)", "relative_intensity": 100, "raman_active": false, "kinetic_energy": "S 66%, Hf 33%", "motion": "stretches Hf–S"}, {"frequency_cm-1": 191, "symmetry": "Bu (⊥ b)", "relative_intensity": 43, "raman_active": false, "kinetic_energy": "S 51%, Ti 48%"}, {"frequency_cm-1": 192, "symmetry": "Au (∥ b)", "relative_intensity": 29, "raman_active": false, "kinetic_energy": "S 90%", "motion": "stretches Hf–S"}, {"frequency_cm-1": 210, "symmetry": "Bg", "relative_intensity": null, "raman_active": true, "kinetic_energy": "S 94%", "motion": "stretches Hf–S"}, {"frequency_cm-1": 229, "symmetry": "Bg", "relative_intensity": null, "raman_active": true, "kinetic_energy": "S 100%", "motion": "stretches Ti–S"}, {"frequency_cm-1": 254, "symmetry": "Ag", "relative_intensity": null, "raman_active": true, "kinetic_energy": "S 99%"}, {"frequency_cm-1": 256, "symmetry": "Ag", "relative_intensity": null, "raman_active": true, "kinetic_energy": "S 86%", "motion": "stretches Hf–S"}, {"frequency_cm-1": 264, "symmetry": "Au (∥ b)", "relative_intensity": 0, "raman_active": false, "kinetic_energy": "S 99%", "motion": "stretches Hf–S"}, {"frequency_cm-1": 265, "symmetry": "Bu (⊥ b)", "relative_intensity": 0, "raman_active": false, "kinetic_energy": "S 76%, Ti 16%"}, {"frequency_cm-1": 268, "symmetry": "Bg", "relative_intensity": null, "raman_active": true, "kinetic_energy": "S 100%", "motion": "stretches Hf–S"}, {"frequency_cm-1": 296, "symmetry": "Ag", "relative_intensity": null, "raman_active": true, "kinetic_energy": "S 97%", "motion": "stretches Hf–S"}, {"frequency_cm-1": 306, "symmetry": "Bu (⊥ b)", "relative_intensity": 5, "raman_active": false, "kinetic_energy": "S 90%", "motion": "stretches Hf–S"}, {"frequency_cm-1": 311, "symmetry": "Ag", "relative_intensity": null, "raman_active": true, "kinetic_energy": "S 93%", "motion": "stretches Hf–S"}, {"frequency_cm-1": 321, "symmetry": "Ag", "relative_intensity": null, "raman_active": true, "kinetic_energy": "S 94%"}, {"frequency_cm-1": 328, "symmetry": "Bu (⊥ b)", "relative_intensity": 1, "raman_active": false, "kinetic_energy": "S 80%, Ti 16%"}, {"frequency_cm-1": 341, "symmetry": "Bu (⊥ b)", "relative_intensity": 9, "raman_active": false, "kinetic_energy": "S 61%, Ti 32%", "motion": "stretches Ti–S and Hf–S"}, {"frequency_cm-1": 346, "symmetry": "Ag", "relative_intensity": null, "raman_active": true, "kinetic_energy": "S 98%", "motion": "stretches Hf–S"}, {"frequency_cm-1": 347, "symmetry": "Bu (⊥ b)", "relative_intensity": 3, "raman_active": false, "kinetic_energy": "S 72%, Ti 24%"}]}, "structure": {"cell": {"a": 13.21, "b": 3.564, "c": 8.495, "beta": 105.65}, "sites": [["Hf", "4i", 0.3342, 0, 0.6719], ["Ti", "2a", 0, 0, 0], ["S", "4i", 0.0262, 0, 0.2949], ["S", "4i", 0.306, 0, 0.3623], ["S", "4i", 0.3689, 0, 0.9778]], "relaxed_in": "r²SCAN+rVV10", "starting_structure": "a calculated one from the Alexandria database"}, "ground_state": {"method": "r²SCAN+rVV10", "program": "dft", "energy_above_hull_meV_per_atom": 14, "magnetic_order": "none"}, "notes_on_the_results": {"notes": ["The Born charges, as means over directions and each element's atoms, are 5.14 for Hf, 5.54 for Ti and −2.64 for S. A line's dipole needn't follow from the mean Born charges, since their principal values run from 1.85 to 7.20 for Hf, from 1.99 to 8.17 for Ti and from −4.04 to −0.89 for S.", "The remaining notes are on the crystal's structure and ground state.", "At its size, the gap in r²SCAN+rVV10 is typically 20 to 40% too narrow, by our tests, and can be under half the real one."]}, "run_times": {"this_property": ["r²SCAN+rVV10 finite-difference Γ-point phonons with their ground state, 2 runs (9 atoms): 1.8 min (225 k-points) and 6.5 min (960 k-points) on 16 vCPUs (AMD EPYC).", "r²SCAN DFPT permittivity and Born charges with their ground state (9 atoms, 225 k-points, further k-points of its own for the field's response): 39 s on 16 vCPUs (AMD EPYC).", "Together these used 2.4 vCPU-hours."]}}